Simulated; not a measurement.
{"material": "amorphous Al₈₄Ta₁₆ oxide", "family": "optical oxide films and glasses", "design": {"base": "Al", "second": "Ta", "second_percent": 16, "third": null, "third_percent": 0, "fourth": null, "fourth_percent": 0}, "nominal_atomic_percent": {"Al": 31.58, "O": 62.41, "Ta": 6.02}, "method": "The learned potential PET-MAD-S 1.6 cooled 6 melts of about 101 atoms (starting temperature 3100 to 3700 K) at 69 to 82 K/ps, with its pressure corrected to DFT's, to 45% of their starting temperature, and then to 300 K in a few ps. r²SCAN+rVV10 then relaxed each glass's atoms and volume at 0 K. Springs kept the hot anions from pairing. So fast a quench leaves more disorder than a real glass has, and the composition may really crystallise or unmix. VASP then calculated the cells in r²SCAN+rVV10 at one k-point, without spin. A cell counts as relaxed if no force is over 0.15 eV/Å. A learned potential proposes how the ions follow a strain or a field, and directions in which it slides are pinned. That can leave one cell's modulus a fifth too high. The moduli are Voigt's averages, an upper bound. Neighbours are counted within 1.32 times the cation's usual distance to its three nearest anions, and their means are over the cations. The mean bond length averages each kind of bond's median. The formation energy is from the elements' crystals and molecules, whose runs had their own cutoff and k-meshes, with no correction. The electrons' responses are plain r²SCAN's. The spectrum is of independent electrons on a finer mesh, with the empty bands raised by HSE06's shift. Tauc's line is fitted where α is 30,000 to 200,000 per cm, and no gap is given where it ends well below the cells' lowest transitions. The index is at 633 nm, from ε∞ in a finite field, with that spectrum's dispersion.", "check_against_measurements": {"summary": "Against measurements on dense films and bulk glasses of oxides and oxynitrides, this method's mean error, and its root-mean-square error in a change, were: density 1% low and 5% (45 cases); Young's modulus 18% low and 21% (29 cases); index 1% high and 3% (34 cases); dielectric constant κ 3% low and 37% (76 cases); Tauc gap 13% low and 23% (31 cases, and 1 with no value). Over amorphous materials of all sorts, they were 1% high and 2% for 50 bond lengths, and 1% high and 13% for 53 coordination numbers. No formation energy or thermal conductivity was compared.", "properties": {"density": {"bar": "met", "least_change_taken_as_resolved": "12%"}, "Young's modulus": {"bar": "missed, with an error in a change of 21% (23% among films), against a bar of 11% and 64% for predicting no change", "least_change_taken_as_resolved": "26%"}, "refractive index": {"bar": "missed, with an error in a change of 4.1% among films, against a bar of 3.5% and 19% for predicting no change", "least_change_taken_as_resolved": "7%"}, "dielectric constant κ": {"bar": "missed, with an error in a change of 37% (45% among films), against a bar of 15% and 90% for predicting no change", "least_change_taken_as_resolved": "57%"}, "Tauc gap": {"bar": "missed, with an error in a change of 23%, against a bar of 9% and 39% for predicting no change", "least_change_taken_as_resolved": "26%"}, "mean bond length": {"bar": "missed, with an error in a change of 2.7% among films, against a bar of 2% and 22% for predicting no change", "least_change_taken_as_resolved": "4%"}, "mean coordination number": {"bar": "missed, with an error in a change of 13% (15% among films), against a bar of 10% and 69% for predicting no change", "least_change_taken_as_resolved": "17%"}}}, "density_g_per_cm3": {"mean": 4.439, "standard_error": 0.049, "cells": 6}, "youngs_modulus_gpa": {"mean": 158.717, "standard_error": 5.096, "cells": 6}, "refractive_index": {"mean": 1.78, "standard_error": 0.007, "cells": 4}, "static_dielectric_constant": {"mean": 10.829, "standard_error": 0.427, "cells": 4}, "tauc_gap_ev": {"mean": 5.162, "standard_error": 0.074, "cells": 4}, "mean_coordination": {"mean": 4.961, "standard_error": 0.042, "cells": 6}, "mean_bond_length_angstrom": {"mean": 1.856, "standard_error": 0.006, "cells": 6}, "formation_energy_ev_per_atom": {"mean": -3.188, "standard_error": 0.005, "cells": 6}, "reuss_lower_bound_on_youngs_modulus_gpa": 144.355, "neighbours": {"Al": {"O": {"number": 4.729, "median_distance_angstrom": 1.819}}, "O": {"Al": {"number": 2.402, "median_distance_angstrom": 1.819}, "Ta": {"number": 0.59, "median_distance_angstrom": 2.008}}, "Ta": {"O": {"number": 6.194, "median_distance_angstrom": 2.008}}}, "spectrum": {"note": "Near and below the gap it includes the defect states that so fast a quench leaves.", "photon_energy_ev": [4.2, 4.7, 5.2, 5.7, 6.2, 6.7, 7.2, 7.7, 8.2], "epsilon_2": [0.0, 0.011, 0.048, 0.219, 0.678, 1.35, 1.859, 2.023, 1.963]}, "notes_on_the_results": {"remarks": ["HSE06's highest filled and lowest empty levels at Γ, which may be a defect's, lie 5.12, 4.48, 5.04, 4.55 eV apart in the cells. It puts the six levels on each side of the gap 1.17 eV further apart, on average, than r²SCAN does.", "Tauc's line is fitted to the cells' mean r²SCAN spectrum of independent electrons, raised by that much, where α is 30,000 to 200,000 cm⁻¹. α first reaches 10,000 cm⁻¹ at 5.35 eV and 100,000 cm⁻¹ at 6.20 eV.", "The cells' own indices are 1.776, 1.793, 1.789, 1.763, and those cells' mean density is 4.379 g/cm³."]}, "run_times": ["melt and quench on the learned potential PET-MAD-S 1.6 (with VASP's single points, to correct its pressure), 6 runs (101 atoms): 4,633 to 6,693 s each on 4 vCPUs (AMD EPYC).", "r²SCAN+rVV10 relaxation in VASP, 6 runs (101 atoms): 295 to 551 s each on 16 vCPUs (AMD EPYC).", "r²SCAN response to a field in VASP, 4 runs (101 atoms): 773 to 1,557 s each on 16 vCPUs (AMD EPYC, Intel Xeon).", "r²SCAN+rVV10 force constants in VASP, 4 runs (101 atoms): 485 to 791 s each on 16 vCPUs (AMD EPYC).", "r²SCAN+rVV10 elastic constants in VASP, 6 runs (101 atoms): 489 to 1,296 s each on 16 vCPUs (AMD EPYC, Intel Xeon).", "HSE06 levels in VASP, 4 runs (101 atoms): 134 to 227 s each on 16 vCPUs (AMD EPYC, Intel Xeon).", "r²SCAN optical spectrum in VASP, 4 runs (101 atoms): 430 to 636 s each on 16 vCPUs (AMD EPYC)."]}